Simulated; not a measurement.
{"formula": "Cs5H3Br2", "space_group": "C2/m", "property": "refractive index and optical absorption", "method": {"name": "r²SCAN+rVV10 by independent particles, moved to HSE06's gap, without excitons, local fields, phonons or spin–orbit coupling", "program": "dft", "known_error": "In our tests on 54 crystals with direct gaps over 1.2 eV, it missed the refractive index measured below the gap by 3% on average, while Abbe numbers were about a quarter too high, and absorption near the edge was often only half the measured."}, "notes": ["The onsets share the error of HSE06's gap. In our tests on 150 semiconductors to which it gave 1 to 4 eV, HSE06 missed the measured gap by 0.3 eV on average, and was up to about 1 eV too narrow in ionic ones.", "Coordinates of k are in the reciprocal axes of the conventional cell.", "The remaining notes are on the crystal's structure and ground state.", "The gap in r²SCAN+rVV10 is typically 20 to 30% too narrow, by our tests."], "structure": {"cell": {"a": 16.575, "b": 4.714, "c": 11.822, "beta": 125.26}, "sites": [["Cs", "2a", 0, 0, 0], ["Cs", "4i", 0.0827, 0, 0.4112], ["Cs", "4i", 0.304, 0, 0.1854], ["H", "2d", 0, 0.5, 0.5], ["H", "4i", 0.1153, 0, 0.8753], ["Br", "4i", 0.3289, 0, 0.7321]], "relaxed_in": "r²SCAN+rVV10", "starting_structure": "a calculated one from the Alexandria database"}, "values": {"refractive_index_at_long_wavelengths": 1.65, "electronic_permittivity": 2.73, "refractive_index_at_589_nm": 1.69, "birefringence_at_long_wavelengths": 0.008, "birefringence_at_589_nm": 0.008, "abbe_number": 24, "onset_of_direct_absorption_at_1_per_μm_eV": 3.89, "onset_above_band_gap_eV": 0.05, "onset_of_direct_absorption_at_10_per_μm_eV": 4.55, "direct_absorption_at_589_nm_per_μm": 0, "efficiency_of_an_ideal_solar_cell_0.5_μm_thick_by_direct_absorption_percent": 0.1}, "ground_state": {"method": "r²SCAN+rVV10", "program": "dft", "energy_above_hull_meV_per_atom": 34, "magnetic_order": "none"}, "notes_on_the_results": {"notes": ["Every transition is moved up by 0.75 eV, which makes the least direct gap 3.87 eV, as in HSE06. The band gap in HSE06 is 3.83 eV, and without phonons nothing is absorbed between the two.", "The transition across r²SCAN+rVV10's least direct gap, at the zone-boundary point k = (0.5, 0.5, 0), is weak: its Kane energy 2|p|²/m is 0.47 eV, as a mean over polarisations. The first transition at that point whose mean Kane energy is 1 eV or more lies 2.63 eV higher.", "Some polarisation reaches 1 per μm at 3.87 eV, and at 4.09 eV all of them do, a spread of 0.22 eV. The first polarisation lies along b and the last at 19° from c, 90° apart.", "Up to 11 eV, the mean ε₂, smoothed by 0.1 eV, has peaks of 1.3 at 5.3 eV, 3.0 at 7.3 eV and 2.0 at 10.2 eV."]}, "run_times": {"this_property": ["HSE06 single point with band energies (10 atoms, 24 k-points, bands at 4 k-points): 19 s on 16 vCPUs (Intel Xeon).", "r²SCAN+rVV10 single point with independent-particle optics (10 atoms, 48 k-points, 12-point k-mesh for the optics, 95 bands, k·p interpolation between the k-points): 52 s on 4 vCPUs (Intel Xeon).", "r²SCAN+rVV10 single point with independent-particle optics (10 atoms, 48 k-points, 1 k-point for the optics, 26 empty bands): 41 s on 4 vCPUs (Intel Xeon).", "Together these used 11 vCPU-minutes."]}}